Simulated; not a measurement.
{"formula": "ZrFe2CP", "space_group": "Cmcm", "property": "magnetocrystalline anisotropy and orbital moments", "method": {"name": "r²SCAN with spin–orbit coupling, in the projected form, by second variation, summed by tetrahedra, without the spins' canting", "program": "dft", "known_error": "On 20 ferromagnetic metals in our tests, given their measured structures and orders, it had the measured easy direction for 16 and the anisotropy constant within a factor of two for 10, but another order can reverse its sign. r²SCAN has no unique form for spins that can tilt. On 60 random magnets with small cells, in the DFT code but with smearing, older PAW data and coarser k-meshes, the spin–orbit part in its multicollinear form, which we trust less, differed from the projected form's by a median of 21%, and had the other sign for 6."}, "notes": ["The anisotropy is for 0 K, and includes the dipolar energy. We haven't tested the orbital moments against measurements.", "The remaining notes are on the crystal's structure and ground state.", "r²SCAN puts the magnetic metals Cr, Fe and Co too low in energy beside many of their compounds, so one that has been made can seem unstable, most of all where that element is among its competing phases.", "r²SCAN can give a metal moments that are too large, or that the real one lacks, and can choose the wrong order."], "values": {"anisotropy_constant_MJ_per_m3": 0.11, "anisotropy_energy_meV_per_magnetic_atom": 0.022, "easy_axis": "b", "hard_axis": "c", "direction_is_clear_of_the_k_point_error": true, "orbital_moments_μB": {"spins along b": {"Fe": 0.052}, "spins along a": {"Fe": 0.045}}}, "structure": {"cell": {"a": 3.389, "b": 10.732, "c": 6.657}, "sites": [["Zr", "4c", 0, 0.4671, 0.25], ["Fe", "8f", 0, 0.1676, 0.0522], ["C", "4a", 0, 0, 0], ["P", "4c", 0, 0.7375, 0.25]], "relaxed_in": "r²SCAN", "starting_structure": "a calculated one, made by putting other elements into a structure from the Materials Project or the Crystallography Open Database and relaxing it with the learned potential PET-OMat"}, "ground_state": {"method": "r²SCAN", "program": "dft", "energy_above_hull_meV_per_atom": 53, "magnetic_order": "antiferromagnetic"}, "notes_on_the_results": {"notes": ["In the calculated order, spins are parallel out to 2.55 Å, and opposed in all of the Fe–Fe pairs at 2.63 Å and in none at 3.39 Å. The real crystal's pattern can be another.", "Spin–orbit coupling is added to the collinear state by second variation. In r²SCAN the spin moments within atomic spheres are Fe ±1.71 μB.", "The easiest direction is b. Spins along a cost 0.0216 meV per magnetic atom more, and along c, the hardest, 0.1930. The barrier between the first two is K = 0.114 MJ/m³, to within about 0.037 from the k-points and how they are summed.", "In meV per magnetic atom, the energy along a less that along b is made of +0.047 from spin–orbit coupling in second variation with smearing, −0.014 from removing the smearing and −0.012 from the dipolar fields between the atoms (without a sample's shape). Half the change in each element's spin–orbit energy is Zr −0.022, Fe +0.067, C −0.002, P +0.002. That splits what two elements cause together equally between them, and would add up to the first part if second order were exact.", "Orbital moments are means over a site's atoms, projected on orthogonalised (Löwdin) atomic orbitals, in second variation, and positive where parallel to the atom's spin.", "The dipolar part is summed over the spin density of the run without spin–orbit coupling. It leaves out each atom's field on itself, taking an atom to be all the points that lie nearest to it. With touching spheres as the atoms, it would be −0.0165 meV per magnetic atom, in place of −0.0115.", "In its projected form, r²SCAN sees the spin density only along the direction that is being tested, so a tilt of the spins away from that direction has no exchange field. Symmetry lets the spins cant when they lie along some of these directions. The projected form leaves out the energy of that canting, which can exceed the whole anisotropy, and reverse its sign.", "The finest k-mesh has 1,296 points. The directions' energies are summed on it by tetrahedra, which have no smearing but converge more slowly with the k-mesh. The density, the spin and orbital moments and the elements' shares have a Gaussian smearing of 0.1 eV. The PAW data and the cutoff, of 561 eV, are the defaults of the DFT code."]}, "run_times": {"this_property": ["r²SCAN single point (20 atoms, 162 k-points, spin-polarised): 37 s on 8 vCPUs (Intel Xeon).", "NumPy and SciPy, dipolar sum over the spin density: 9 s on 8 vCPUs (Intel Xeon).", "r²SCAN single point with force-theorem magnetic anisotropy, continued from the converged state (20 atoms, 162 k-points, 1,296-point k-mesh for the non-self-consistent bands, spin-polarised): 5.4 min on 8 vCPUs (Intel Xeon).", "Together these used 49 vCPU-minutes."]}}